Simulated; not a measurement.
{"title": "On bare rutile TiO₂(110), one Ti atom takes 3 CF₃COO", "sort": "removal by an acid", "process": "A model of a step in thermal atomic layer etching. Materials and reagents are varied systematically, so this pair needn't be a known or workable etch.", "surface": "bare rutile TiO₂(110). The reacting atom is one of the top Ti atoms, chosen for its low coordination. It starts with 5 O as neighbours.", "notation": "Each energy is that of its equation's right side less the left, so it's negative where energy is released. What isn't in square brackets is a gas.", "series": [{"series": "On oxides, a metal atom takes 3 CF₃COO", "what_changes": "the surface", "here": "bare rutile TiO₂(110)"}, {"series": "On the (110) face of a rutile dioxide, a metal atom takes 3 CF₃COO", "what_changes": "the compound", "here": "TiO₂"}, {"series": "On bare rutile TiO₂(110), one Ti atom takes 3 of an anionic ligand", "what_changes": "the ligand", "here": "CF₃COO"}, {"series": "On bare rutile TiO₂(110), one Ti atom takes one CF₃COO after another", "what_changes": "their number", "here": 3}], "method": {"slab": "The slab was cut from the bulk crystal, with 3 trilayers, of which the lowest is held. Its back has split water, which stands in for the crystal below. For this record DFT relaxed all but the 54 held atoms of the slab's 126 (Ti₃₆H₁₂O₇₈), in a periodic cell of 10.97 by 10.97 Å at 72° (1.15 nm²) that is 30 Å high.", "dft": "Plane-wave PAW DFT in our DFT code, with a cutoff of 570 eV (around which the plane waves fade out), the Γ point alone, Gaussian smearing of 0.02 eV and a dipole correction. Each gas is one molecule in a box, at the same cutoff. Structures were converged on r²SCAN+rVV10's own forces, to 0.03 eV/Å unless a doubt says otherwise, by our optimiser, in which a learned potential only chooses the next point. Each energy is then a single point with a search for lower electronic states, magnetic ones included. The values in HSE06-D3(BJ), rev-vdW-DF2, RPBE and ωB97M-V are such single points on r²SCAN+rVV10's structures, and not those methods' own minima or saddles. RPBE has no dispersion term, so can put a state that dispersion binds, as it does a large adsorbed molecule, far too high.", "search": "Each changed surface was searched with the potential PET-MAD-S 1.6, learned from r²SCAN without spin, with D3(BJ) added, in 480 to 528 relaxations from random starts, short hot dynamics, ligands placed anew, hops of anions and hops of protons. Only forms in which every ligand is whole and bonded to the reacting atom, and no other metal atom has moved by over 1.6 Å, were counted. Those counts include a deeper search, from new starts and with more moves of anions, for the surface with 2 CF₃COO on its Ti atom and 2 H on its O atoms and the surface with 3 CF₃COO on its Ti atom and 3 H on its O atoms. Molecules' shapes and spins were searched with the learned potential OrbMol-v2. DFT relaxed the lowest one or few of each, and its own lowest is given. A lower form may exist."}, "known_errors": ["This sort missed our check against whether acetylacetone etches oxide powders continuously, a little or not at all, which tests only an order. Over 9 cases, the energy of an atom's whole removal from one flat face in r²SCAN+rVV10 put 7 of 20 like pairs (35%) in the measured order, where the mark was 75% and chance gives 50%. So these energies alone don't tell which oxides an acid etches. No other acid was tested. Split afterwards, 4 of 6 pairs of one valence were right, but only 3 of the other 14. The likely reason is that these energies lack the entropy of the gas that is used up, and so favour a metal that takes more ligands.", "A search with twice the effort and another seed led DFT to a form of one of the changed surfaces over 0.1 eV lower in 11 of 46 repeated cases (by up to 1.33 eV). Those repeats were made without any deeper search. On halides, slabs with 1.5 to 2.1 times the atoms changed 12 cases' energies by 0.076 eV on average (2.1% of their mean size), and by at most 0.22. VASP, on the same structures and where it found the same total moments, changed 26 cases' energies by 0.035 eV on average (1.3% of their mean size), and by at most 0.18. A finer k-mesh changed 24 cases' energies by 0.007 eV on average (0.2% of their mean size), and by at most 0.08.", "With two or more ligands on the atom, one search alone can miss a far lower form. ", "Molecules and crystals passed our check of the changes between like cases, against measured or tabulated enthalpies, which include the vibrations that these energies lack. r²SCAN+rVV10's mean errors, with their shares of the enthalpies' mean size, were 0.17 eV (5%) for 19 sublimations of halides, 0.10 eV (9%) for 13 gaseous dimers and adducts, 0.31 eV (33%) for 9 gas reactions that each exchange two to four F for Cl (half of it from InF₃ alone) and 0.33 eV (35%) for 4 reactions that form gaseous acetylacetonates. In the first two groups its values mostly lie above the enthalpies. On r²SCAN+rVV10's structures the four shares were 4, 8, 50 and 52% in HSE06-D3(BJ); 11, 10, 39 and 46% in rev-vdW-DF2; 43, 42, 41 and 53% in RPBE; 4, 5, 35 and 24% in ωB97M-V.", "Energies are electronic ones, extrapolated to no smearing, with no zero-point, thermal or entropy terms and no spin–orbit coupling. They hold for this slab and coverage, and the slab's size wasn't varied for this case.", "These are differences between minima. No barrier was calculated, nor any decomposition of the ligands, and each gas is the one written molecule, though some would condense or form larger ones."], "doubts": ["Some of these results are doubtful; see the notes after them."], "values": [{"quantity": "energy to take up the last ligand from its acid", "definition": "[the surface with 2 CF₃COO on its Ti atom and 2 H on its O atoms] + CF₃COOH → [the surface with 3 CF₃COO on its Ti atom and 3 H on its O atoms]", "eV": {"r²SCAN+rVV10": -0.76, "HSE06-D3(BJ)": -0.71, "rev-vdW-DF2": -0.62, "RPBE": -0.08, "ωB97M-V": -0.72}, "agreement": "The 4 methods with dispersion agree on the sign, and span 0.14 eV, or 18% of r²SCAN+rVV10's value. RPBE, without dispersion, has the same sign as r²SCAN+rVV10."}], "notes": ["In the search for the surface with 2 CF₃COO on its Ti atom and 2 H on its O atoms, the learned potential met a form 1.06 eV below its own lowest, in which a ligand was no longer bonded to the reacting atom, and which DFT didn't calculate. That form was passed over, so the state may be metastable.", "In the search for the surface with 3 CF₃COO on its Ti atom and 3 H on its O atoms, the learned potential met a form 1.29 eV below its own lowest, in which a ligand was no longer bonded to the reacting atom, and which DFT didn't calculate. That form was passed over, so the state may be metastable.", "With 3 CF₃COO, the Ti atom has moved 2.2 Å from its site, and is already partly removed."], "states": {"about": "All of these are r²SCAN+rVV10's, unless a key names another method. An atom's number is its place in the cell, and a bonded neighbour is any atom within about 1.3 times the sum of the covalent radii. A slab's gap and edges are those of the whole thin slab at its k-points, surface states and underside included, so they aren't the material's own. The dipole is the whole cell's, and is positive where its positive end is on top. Numbers differ from state to state. Positions are those of the reacting atom, its ligands and their bonded neighbours, or of the atoms around a vacancy, with the vacuum along +z.", "each": [{"state": "the starting surface", "formula": "Ti₃₆H₁₂O₇₈", "bonded_neighbours_Å": {"Ti98": "O86 1.79, O110 1.94, O109 1.94, O119 1.94, O118 1.94"}, "bonds_that_tie_it_to_the_surface_Å": {"Ti98": [1.79, 1.94, 1.94, 1.94, 1.94]}, "bader_charges_e": {"Ti98": 2.33}, "gap_eV": {"r²SCAN+rVV10": 2.27, "HSE06-D3(BJ)": 3.43}, "band_edges_from_the_vacuum_eV": {"r²SCAN+rVV10": {"highest_filled": -7.53, "lowest_empty": -5.26}, "HSE06-D3(BJ)": {"highest_filled": -8.27, "lowest_empty": -4.84}}, "dipole_e_Å": -0.52, "positions_Å": "O86 2.40 1.74 12.84; Ti98 2.40 1.73 14.64; O109 0.49 1.84 14.97; O110 2.87 3.58 14.97; O118 1.93 -0.13 14.95; O119 4.31 1.62 14.95"}, {"state": "the surface with 2 CF₃COO on its Ti atom and 2 H on its O atoms", "formula": "Ti₃₆C₄H₁₄O₈₂F₆", "other_starts_relaxed_by_dft_lie_higher_by_eV": [0.06, 0.12, 0.16, 0.52], "bonded_neighbours_Å": {"Ti98": "O110 1.91, O118 1.91, O119 1.99, O109 2.00, O133 2.15, O135 2.15, O86 2.43", "H134": "O125 0.97", "H142": "O122 0.97"}, "bonds_that_tie_it_to_the_surface_Å": {"Ti98": [1.91, 1.91, 1.99, 2.0, 2.43]}, "ligands'_bonds_to_metal_atoms_Å": ["CF₃COO: O127–Ti99 2.09, O133–Ti98 2.15", "CF₃COO: O135–Ti98 2.15, O141–Ti97 2.08"], "rise_from_its_starting_place_Å": 0.64, "bader_charges_e": {"Ti98": 2.36, "O127": -1.23, "O133": -1.22, "O135": -1.22, "O141": -1.23, "sum over the ligands": -1.38}, "gap_eV": {"r²SCAN+rVV10": 2.25, "HSE06-D3(BJ)": 3.4}, "dipole_e_Å": -0.58}, {"state": "the surface with 3 CF₃COO on its Ti atom and 3 H on its O atoms", "formula": "Ti₃₆C₆H₁₅O₈₄F₉", "other_starts_relaxed_by_dft_lie_higher_by_eV": [0.09, 0.17, 0.2], "bonded_neighbours_Å": {"Ti98": "O125 1.85, O118 1.93, O119 1.94, O127 1.98, O150 2.04, O135 2.08", "H134": "O126 1.03", "H142": "O110 0.98", "H143": "O122 0.97"}, "bonds_that_tie_it_to_the_surface_Å": {"Ti98": [1.85, 1.93, 1.94]}, "ligands'_bonds_to_metal_atoms_Å": ["CF₃COO: O127–Ti98 1.98", "CF₃COO: O135–Ti98 2.08, O141–Ti99 2.09", "CF₃COO: O144–Ti97 2.06, O150–Ti98 2.04"], "rise_from_its_starting_place_Å": 1.8, "bader_charges_e": {"Ti98": 2.36, "O127": -1.23, "O133": -1.19, "O135": -1.24, "O141": -1.22, "O144": -1.24, "O150": -1.22, "sum over the ligands": -2.04}, "gap_eV": {"r²SCAN+rVV10": 2.25, "HSE06-D3(BJ)": 3.4}, "band_edges_from_the_vacuum_eV": {"r²SCAN+rVV10": {"highest_filled": -8.03, "lowest_empty": -5.78}, "HSE06-D3(BJ)": {"highest_filled": -8.81, "lowest_empty": -5.41}}, "dipole_e_Å": -0.83, "positions_Å": "Ti97 0.12 0.15 14.81; Ti98 3.22 0.69 16.44; Ti99 4.79 3.41 14.76; O110 2.81 3.73 14.65; O118 2.01 -0.12 15.17; O119 4.34 1.58 15.13; O122 0.49 4.34 16.11; O125 4.25 -0.79 16.08; O126 6.71 0.83 16.07; O127 4.40 0.89 18.02; C128 5.22 0.17 18.67; C129 4.60 -0.61 19.86; F130 5.53 -0.98 20.74; F131 3.68 0.12 20.49; F132 4.02 -1.71 19.37; O133 6.41 0.01 18.43; H134 6.68 0.56 17.07; O135 2.65 2.57 17.14; C136 3.50 3.45 17.44; C137 3.21 4.24 18.74; F138 3.99 5.31 18.85; F139 1.93 4.63 18.75; F140 3.42 3.44 19.79; O141 4.54 3.73 16.82; H142 2.39 2.99 14.18; H143 0.92 3.76 16.76; O144 -0.13 -0.11 16.84; C145 0.69 -0.35 17.75; C146 0.11 -1.17 18.93; F147 -0.48 -2.27 18.45; F148 -0.81 -0.44 19.57; F149 1.05 -1.53 19.79; O150 1.88 0.00 17.81"}, {"state": "CF₃COOH", "formula": "C₂HO₂F₃", "bonded_neighbours_Å": {"H1": "O2 0.97"}, "bader_charges_e": {"H1": 0.61, "O8": -1.18}}]}, "notes_on_the_results": {"doubts": ["Binding on this face swings with the number of layers. On the bare slab, split water is bound about 0.1 eV (8%) more strongly than the mean for six and seven layers, and NH₃ within 2% of it. The slab's highest filled level lies in its lower half, about 0.3 eV inside the upper half's gap."]}, "run_times": ["r²SCAN+rVV10 relaxation in our DFT code, with the learned potential PET-MAD choosing the steps, 10 runs (126 to 150 atoms): 57 to 301 s each on 16 vCPUs (AMD EPYC, Intel Xeon).", "r²SCAN+rVV10 single point in our DFT code, with a search for lower electronic states, 10 runs (126 to 150 atoms): 87 to 280 s each on 16 vCPUs (AMD EPYC, Intel Xeon, Intel Xeon 6975P-C).", "search for low forms with the learned potential PET-MAD and D3(BJ), 7 runs (129 to 150 atoms): 1,190 to 6,318 s each on 16 vCPUs (AMD EPYC, Intel Xeon).", "search for low forms with the learned potential PET-MAD and D3(BJ) (126 atoms): 2,694 s on 32 vCPUs (AMD EPYC).", "rev-vdW-DF2 single point in our DFT code, with a search for lower electronic states, 3 runs (126 to 150 atoms): 41 to 139 s each on 16 vCPUs (AMD EPYC, Intel Xeon).", "RPBE single point in our DFT code, with a search for lower electronic states, 3 runs (126 to 150 atoms): 26 to 62 s each on 16 vCPUs (AMD EPYC).", "HSE06-D3(BJ) single point in our DFT code, with a search for lower electronic states (126 atoms): 19 s on one H200.", "ωB97M-V single point in our DFT code, with a search for lower electronic states, 3 runs (126 to 150 atoms): 35 to 40 s each on one H100.", "HSE06-D3(BJ) single point in our DFT code, with a search for lower electronic states, 2 runs (142 to 150 atoms): 21 s each on one H100.", "search for a molecule's low forms with the learned potential OrbMol-v2 (8 atoms): 22 s on 8 vCPUs (AMD EPYC).", "r²SCAN+rVV10 relaxation of a molecule in our DFT code, with the learned potential OrbMol-v2 choosing the steps (8 atoms): 20 s on 16 vCPUs (AMD EPYC).", "r²SCAN+rVV10 single point of a molecule in our DFT code, with a search for lower electronic states (8 atoms): 38 s on 8 vCPUs (AMD EPYC).", "rev-vdW-DF2 single point of a molecule in our DFT code, with a search for lower electronic states (8 atoms): 27 s on 8 vCPUs (AMD EPYC).", "RPBE single point of a molecule in our DFT code, with a search for lower electronic states (8 atoms): 14 s on 8 vCPUs (AMD EPYC).", "HSE06-D3(BJ) single point of a molecule in our DFT code, with a search for lower electronic states (8 atoms): 15 s on one H200.", "ωB97M-V single point of a molecule in our DFT code, with a search for lower electronic states (8 atoms): 19 s on one H200."]}